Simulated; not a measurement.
{"formula": "Pt5Zn2Si", "space_group": "Pbam", "property": "plasma frequency and Fermi velocity", "method": {"name": "r²SCAN", "program": "The DFT code and BoltzTraP2 26.3.1", "known_error": "In our tests on 28 metals, its plasma frequencies missed the measured ones by 13% in the median and were mostly too high, most of all in the magnets Fe and FeSn, at 1.7 and 2.6 times the measured."}, "notes": ["BoltzTraP2 interpolated the bands from 1035 irreducible k-points. The sums over the Fermi surface are at 300 K, without spin–orbit coupling. The plasma frequency is Drude's, unscreened. All electrons are taken to have one mean free path λ, which isn't calculated. Correlations that make electrons heavier are left out."], "structure": {"cell": {"a": 5.477, "b": 10.496, "c": 3.997}, "sites": [["Pt", "2a", 0, 0, 0], ["Pt", "4g", 0.0811, 0.2709, 0], ["Pt", "4h", 0.1848, 0.5995, 0.5], ["Zn", "4h", 0.1541, 0.8538, 0.5], ["Si", "2c", 0, 0.5, 0]], "relaxed_in": "r²SCAN", "starting_structure": "a calculated one from the Alexandria database"}, "values": {"plasma_frequency_eV": 3.31, "rms_fermi_velocity_1e5_m_per_s": 5.77, "resistivity_times_mean_free_path_1e-16_ohm_m2": 27.1, "lowest_plasma_frequency_eV": 2.87, "highest_plasma_frequency_eV": 3.89, "resistivity_times_mean_free_path_along_best_axis_1e-16_ohm_m2": 20.4, "resistivity_times_mean_free_path_along_worst_axis_1e-16_ohm_m2": 36.3}, "ground_state": {"method": "r²SCAN", "program": "dft", "energy_above_hull_meV_per_atom": 15, "magnetic_order": "none"}, "notes_on_the_results": {"notes": ["The plasma frequency is 3.89 eV along b, 3.10 along a and 2.87 along c, with a root mean square of 3.31. On their own k-mesh, these sums have 0.18 states per eV and atom at the Fermi level.", "The resistivity times λ is 20.4 × 10⁻¹⁶ Ω m² along b, 29.2 along a and 36.3 along c, with a harmonic mean of 27.1."]}, "run_times": {"this_property": ["r²SCAN single point with band energies, 8 runs (16 atoms, 192 k-points): from 13 s (bands at 70 k-points) to 46 s (bands at 320 k-points) on 16 vCPUs (AMD EPYC), summing to 4.0 min.", "BoltzTraP2, band interpolation and Boltzmann transport, 4 runs (16 atoms, 8 bands): from 5 s (70 irreducible k-points) to 10 s (1,035 irreducible k-points) on 4 vCPUs (AMD EPYC), summing to 26 s.", "Together these used 65 vCPU-minutes."]}}